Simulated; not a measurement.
{"formula": "BaTi2As2O", "space_group": "P4/mmm", "property": "relaxed structure and formation energy", "method": {"name": "r²SCAN", "program": "dft", "known_error": "On compounds other than oxides and halides in our tests, it missed measured formation enthalpies by 0.06 eV per atom and volumes by 1.6% on average. Its competing phases and elements may have used one too. Put on one zero, their energies agreed within 0.13 meV per atom in nine of ten, but about one magnetic run in fifty ended in another state."}, "notes": ["A learned potential took the relaxation's first steps, and DFT finished it. No distortion of lower symmetry was looked for, except any that an order of spins or orbitals brings, so the crystal may be unstable against one.", "The hull is built from a list of measured and predicted phases of these elements, in the same method. Most of those were relaxed by a learned potential and then loosely by DFT, which in a few left the potential's cell as it was.", "In our tests the cohesive energies of 22 transition metals missed by 0.4 eV per atom on average, and a compound carries its elements' errors in proportion.", "The formation energy is relative to bcc Ba, ω-Ti (lower in r²SCAN than its usual form), black As (not its usual form) and O₂ molecules.", "Our list of phases has no other structure of this formula, so none was compared.", "r²SCAN can give a metal moments that are too large, or that the real one lacks, and can choose the wrong order."], "caution": "Some of these results are doubtful; see the notes after them.", "values": {"formation_energy_eV_per_atom": -1.817, "energy_above_hull_meV_per_atom": 0, "cohesive_energy_eV_per_atom": 5.15, "band_gap_eV": 0.0, "states_at_fermi_level_per_eV_per_atom": 0.12, "unenhanced_sommerfeld_coefficient_mJ_per_K2_per_mol_of_atoms": 0.28, "density_g_per_cm3": 5.48, "volume_Å3_per_atom": 20.15, "magnetic_order": "antiferromagnetic", "kind_of_order_is_decided_in_this_method": true, "net_moment_μB_per_formula_unit": 0.0, "dimensions_of_bonding": 3, "is_polar": false, "nearest_neighbours_Å": {"Ti–O": 2.02, "Ti–As": 2.69, "Ba–As": 3.44}, "neighbours": {"Ba": "8 As at 3.44 Å and 2 O at 3.70 Å", "Ti": "2 O at 2.02 Å (180° apart), 4 As at 2.69 Å and 4 Ti at 2.86 Å [TiO₂As₄ octahedron, angles 83 to 97°]", "As": "4 Ti at 2.69 Å and 4 Ba at 3.44 Å", "O": "4 Ti at 2.02 Å and 2 Ba at 3.70 Å"}, "lowest_mixture_of_other_formulas": [{"formula": "TiAs", "space_group": "P6_3/mmc", "share_of_atoms": 0.333, "formation_energy_eV_per_atom": -1.06, "structure_is_from": "the Materials Project"}, {"formula": "BaTiO3", "space_group": "R3m", "share_of_atoms": 0.278, "formation_energy_eV_per_atom": -3.408, "structure_is_from": "the Materials Project"}, {"formula": "Ba4TiAs4", "space_group": "P-43n", "share_of_atoms": 0.25, "formation_energy_eV_per_atom": -1.359, "structure_is_from": "the Materials Project"}, {"formula": "Ti3As2", "space_group": "Pnma", "share_of_atoms": 0.139, "formation_energy_eV_per_atom": -1.021, "structure_is_by_analogy": true}], "energy_above_that_mixture_meV_per_atom": -35}, "structure": {"cell": {"a": 4.043, "c": 7.396}, "sites": [["Ba", "1a", 0, 0, 0], ["Ti", "2e", 0, 0.5, 0.5], ["As", "2h", 0.5, 0.5, 0.2591], ["O", "1b", 0, 0, 0.5]], "relaxed_in": "r²SCAN", "before_relaxation": {"source": "a calculated one from the Materials Project", "space_group": "P4/mmm", "cell": {"a": 4.065, "c": 7.367}, "sites": [["Ba", "1a", 0, 0, 0], ["Ti", "2e", 0, 0.5, 0.5], ["As", "2h", 0.5, 0.5, 0.257], ["O", "1b", 0, 0, 0.5]]}}, "notes_on_the_results": {"notes": ["The states at the Fermi level are averaged over about 0.1 eV. Its bands overlap so little that this average may be what gives it most of them, so they and the Sommerfeld coefficient are only rough.", "The relaxed crystal is itself among the listed phases, one from the Materials Project, and the Materials Project or the COD lists a sample in its space group.", "In its magnetic order, a distortion shifts atoms by up to 0.03 Å, which is averaged out in the structure that is given.", "It has no gap, as the valence and conduction bands overlap, by at least 0.07 eV.", "Its bands, in r²SCAN, touch or overlap only slightly, and that functional can close a real gap."]}, "run_times": {"relaxation_and_ground_state": ["r²SCAN single point, 10 runs: from 5 s (6 atoms, 72 k-points, spin-polarised) to 29 s (6 atoms, 720 k-points, spin-polarised) on 4 vCPUs, summing to 2.8 min.", "r²SCAN single point, 6 runs (spin-polarised): from 10 s to 18 s (both of those: 24 atoms, 5×5×5 k-mesh, light settings) on 16 vCPUs (AMD EPYC), summing to 80 s.", "r²SCAN relaxation (6 atoms, 300 k-points, spin-polarised, 5 steps): 16 s on 4 vCPUs (AMD EPYC).", "r²SCAN relaxation, 4 runs (spin-polarised): from 19 s (24 atoms, 75 k-points, 5 steps) to 35 s (12 atoms, 168 k-points, 7 steps) on 16 vCPUs (AMD EPYC), summing to 1.7 min.", "r²SCAN single point with band energies, 3 runs (24 atoms, 200 k-points, spin-polarised): from 25 s (bands at 17 k-points) to 43 s (bands at 61 k-points) on 16 vCPUs (AMD EPYC), summing to 99 s.", "Together these used 87 vCPU-minutes."]}}